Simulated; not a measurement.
{"reaction": "WO2(NH2)2 → WO2(NH2) + NH2", "what": "Loss of NH2 from diamidodioxotungsten as a radical, in the gas", "ligands": {"NH2": "amido"}, "about": "Each species is calculated as one uncharged molecule in vacuum, in its lowest form found, whatever its form in a real solid, liquid or vapour. Molecules are chosen to fill series, and some have never been made.", "series": ["Loss of NH2 from MO2(NH2)2 as a radical, in the gas", "Loss of X from WO2X2 as a radical, in the gas"], "method": {"program": "The DFT code, in Gaussian basis sets, with all electrons and scalar relativity (X2C).", "structures": "Shapes, conformers and spins were searched with the learned potential OrbMol-v2. The lowest few of each spin were then relaxed in PBE0-D3(BJ), which also gave the harmonic vibrations. That used x2c-TZVPPall on C and H, and the energies' basis on other atoms.", "energies": "Single points on those structures, each with a search for lower electronic states, in x2c-TZVPPall (quadruple zeta from K on) with added diffuse functions, and with no counterpoise correction. Open shells are unrestricted, and so is a singlet where that lowers it. Each species has the spin that is lowest in ωB97M-V, which is the main method. ωB97M(2) is a double hybrid. Its second-order term can fail badly for a partly filled d shell, above all in the first row.", "CCSD(T)": "On restricted Hartree–Fock orbitals, in x2c-TZVPPall, plus MP2's change on going to x2c-QZVPPall with added diffuse functions. Hf to Hg instead have cc-pwCVTZ-PP and cc-pwCVQZ-PP, with core potentials. The valence is correlated, with any shells just under it, and the rest is frozen. It isn't extrapolated to a complete basis.", "thermal_terms": "An ideal gas at 1 bar, of rigid rotors with PBE0-D3(BJ)'s unscaled harmonic vibrations. The entropy of modes under about 100 cm⁻¹ is damped by Grimme's formula. Only one conformer counts, so entropies and free energies of floppy molecules are rough. All the methods share these terms, and the spin–orbit shift.", "charges_and_bond_orders": "Intrinsic charges and spin populations come from the DFT code's own form of intrinsic atomic orbitals, and bond orders are Wiberg–Mayer indices in similar orbitals.", "spin_orbit_coupling": "Its shift is that of self-consistent two-component PBE0, in a triple-zeta basis with spin–orbit core potentials on heavy atoms. A light degenerate radical has its first-order lowering instead, and a free F, Cl or Br atom has its hydride's shift plus that lowering (an atom's from the DFT code's built-in PBE atom)."}, "check_against_measurements": "This reaction counts as unchecked, as the check had too few cases like it. On 30 measured transition metals' bond enthalpies (nearly all to F, Cl or methyl, and none of them to Zr or Hf), ωB97M-V is off by a mean of 18 kJ/mol (4.8%), and passes the marks that were set beforehand.", "check_of_the_search": "Of 139 random reactions that were searched again, with 2.5 times the effort and other random starts, 0 of 263 species and 2 of 32 saddles came out over 4 kJ/mol lower. The largest fall in a barrier was 41 kJ/mol (13%). The reaction enthalpies moved by a mean of 0.1 kJ/mol (0.04%). That leaves out 1 whose repeat hadn't ended.", "products_less_reactants": {"enthalpy_at_298_K_kJ_per_mol": {"ωB97M-V": 412.6, "PBE0-D3(BJ)": 411.0, "r²SCAN-D4": 407.8, "ωB97M(2)": 418.7, "CCSD(T)": 410.1}, "agreement": "The 5 values agree on its sign. They span 11 kJ/mol, or 3% of ωB97M-V's.", "its_parts_kJ_per_mol": {"ωB97M-V electronic energy": 425.8, "spin–orbit shift": -0.7, "PBE0-D3(BJ) zero-point energy": -16.9, "heating to 298 K": 4.4}, "PBE0-D3(BJ)_entropy_at_298_K_J_per_mol_K": 171, "ωB97M-V_Gibbs_energy_at_1_bar_kJ_per_mol": {"298 K": 362, "500 K": 328, "700 K": 295}, "D3(BJ)_dispersion's_part_of_PBE0's_value_kJ_per_mol": 6.4}, "the_broken_bond_in_PBE0-D3(BJ)": {"ligand": "NH2", "distances_Å": {"W–N": 1.938}, "bond_order": 0.98, "relaxed_force_constant_N_per_m": 417, "ligand's_intrinsic_charge_e": -0.29, "ligand's_Bader_charge_e": -0.47, "electronic_energy_to_part_the_unrelaxed_fragments_kJ_per_mol": 444, "their_relaxation_afterwards_kJ_per_mol": {"the rest": -16, "the ligand": -5}}, "ceilings_on_the_rate": {"method": "A rough ceiling, as no path was searched: the equilibrium constant, times the rate at which the two products would rejoin if every collision of hard spheres 5 Å across did so, and at most kT/h. A barrier to rejoining, a change of spin or the need to line up makes the real rate lower, perhaps by powers of ten. It's the forward rate alone, in the high-pressure limit, so a small molecule at a reactor's pressure can be far slower, and a surface far faster. The rates aren't checked against measurements, and an error of 10 kJ/mol changes one 8-fold at 300 °C. The methods share their entropies, whose error can be tenfold too, and isn't in the spread.", "200 °C": {"log10_of_the_rate_per_s": {"ωB97M-V": -26.7, "PBE0-D3(BJ)": -26.5, "r²SCAN-D4": -26.1, "ωB97M(2)": -27.3, "CCSD(T)": -26.4}, "spread_across_methods_in_powers_of_ten": 1.2, "in_ωB97M-V": {"set_by": "the products' parting", "ΔH_kJ_per_mol": 411, "log10_of_the_prefactor_of_exp(−ΔH/RT)_per_s": 18.7}}, "300 °C": {"log10_of_the_rate_per_s": {"ωB97M-V": -18.8, "PBE0-D3(BJ)": -18.7, "r²SCAN-D4": -18.4, "ωB97M(2)": -19.4, "CCSD(T)": -18.6}, "spread_across_methods_in_powers_of_ten": 1.0, "in_ωB97M-V": {"set_by": "the products' parting", "ΔH_kJ_per_mol": 410, "log10_of_the_prefactor_of_exp(−ΔH/RT)_per_s": 18.6}}, "400 °C": {"log10_of_the_rate_per_s": {"ωB97M-V": -13.3, "PBE0-D3(BJ)": -13.2, "r²SCAN-D4": -12.9, "ωB97M(2)": -13.8, "CCSD(T)": -13.1}, "spread_across_methods_in_powers_of_ten": 0.9, "in_ωB97M-V": {"set_by": "the products' parting", "ΔH_kJ_per_mol": 409, "log10_of_the_prefactor_of_exp(−ΔH/RT)_per_s": 18.4}}}, "species": [{"species": "WO2(NH2)2", "name": "diamidodioxotungsten", "formula": "H4N2O2W", "spin": "singlet", "starts_relaxed": {"by the learned potential": 32, "by DFT, until clearly higher": 1}, "in_PBE0-D3(BJ)": {"bonds_to_the_centre": [{"ligand": "O", "count": 2, "distances_Å": {"W–O": 1.704}, "bond_order": 1.76, "relaxed_force_constant_N_per_m": 874, "ligand's_intrinsic_charge_e": -0.63}, {"ligand": "NH2", "count": 2, "distances_Å": {"W–N": 1.938}, "bond_order": 0.98, "relaxed_force_constant_N_per_m": 417, "ligand's_intrinsic_charge_e": -0.29}], "angles_degrees": {"N–W–N": [112], "N–W–O": [108], "O–W–O": [114]}, "centre's_charge_e": {"intrinsic": 1.83, "Bader": 2.83}, "dipole_moment_D": 4.36, "highest_filled_level_eV": -7.86, "orbital_gap_eV": 6.67, "zero_point_energy_kJ_per_mol": 150.2, "entropy_at_298_K_J_per_mol_K": 348, "strongest_harmonic_infrared_bands_[cm⁻¹,km/mol]": [[405, 345], [700, 163], [1004, 243], [3597, 182], [3699, 97]], "atoms_Å": "W 0.000 0.000 0.000; O 1.607 -0.543 -0.163; O -0.136 1.690 0.177; N -0.748 -0.827 1.585; H -0.406 -1.685 1.986; H -1.423 -0.381 2.186; N -0.967 -0.510 -1.600; H -1.709 0.036 -2.007; H -0.691 -1.267 -2.206"}}, {"species": "WO2(NH2)", "name": "amidodioxotungsten", "formula": "H2NO2W", "spin": "doublet", "⟨S²⟩_in_ωB97M-V": 0.755, "starts_relaxed": {"by the learned potential": 24, "by DFT, until clearly higher": 5}, "in_PBE0-D3(BJ)": {"bonds_to_the_centre": [{"ligand": "O", "count": 2, "distances_Å": {"W–O": 1.704}, "bond_order": 1.81, "relaxed_force_constant_N_per_m": 865, "ligand's_intrinsic_charge_e": -0.63}, {"ligand": "NH2", "count": 1, "distances_Å": {"W–N": 1.931}, "bond_order": 1.06, "relaxed_force_constant_N_per_m": 417, "ligand's_intrinsic_charge_e": -0.27}], "angles_degrees": {"N–W–O": [118], "O–W–O": [115]}, "centre's_charge_e": {"intrinsic": 1.54, "Bader": 2.35}, "centre's_intrinsic_spin_population": 1.06, "dipole_moment_D": 4.82, "highest_filled_level_eV": -7.13, "orbital_gap_eV": 3.94, "zero_point_energy_kJ_per_mol": 83.0, "entropy_at_298_K_J_per_mol_K": 325, "strongest_harmonic_infrared_bands_[cm⁻¹,km/mol]": [[608, 125], [719, 67], [997, 246], [1048, 69], [3567, 93]], "atoms_Å": "W 0.000 0.000 0.000; O 0.386 -1.596 -0.453; O 1.327 1.060 0.139; N -1.506 0.270 1.178; H -2.165 -0.452 1.436; H -1.624 1.076 1.776"}}, {"species": "NH2", "name": "aminyl radical", "formula": "H2N", "smiles": "[NH2]", "spin": "doublet", "⟨S²⟩_in_ωB97M-V": 0.753}], "run_times": ["search over shapes, conformers and spins, with the learned potential OrbMol-v2, 3 runs (3 to 9 atoms): 13 to 54 s each on 4 vCPUs (AMD EPYC).", "PBE0-D3(BJ) relaxations and vibrations, in the DFT code, 3 runs (3 to 9 atoms): 11 to 984 s each on 4 vCPUs (AMD EPYC).", "single points in four functionals, with PBE0's charges and bond orders, in the DFT code, 3 runs (3 to 9 atoms): 13 to 133 s each on 4 vCPUs (AMD EPYC).", "PBE0 single points without and with spin–orbit coupling, in the DFT code, 3 runs (3 to 9 atoms): 6 to 35 s each on 4 vCPUs (AMD EPYC).", "CCSD(T) in a triple-zeta basis, and MP2 in a quadruple-zeta one, in the DFT code (9 atoms): 61 s on 16 vCPUs (AMD EPYC).", "CCSD(T) in a triple-zeta basis, and MP2 in a quadruple-zeta one, in the DFT code (6 atoms): 221 s on 8 vCPUs (AMD EPYC).", "CCSD(T) in a triple-zeta basis, and MP2 in a quadruple-zeta one, in the DFT code (3 atoms): 6 s on 4 vCPUs (AMD EPYC).", "PBE0-D3(BJ) single points of the two unrelaxed fragments, in the DFT code (6 atoms): 12 s on 4 vCPUs (AMD EPYC)."]}